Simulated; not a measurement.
{"formula": "RbNa2TlI4", "space_group": "P2/m", "property": "refractive index and optical absorption", "method": {"name": "r²SCAN+rVV10 by independent particles, moved to HSE06's gap, without excitons, local fields, phonons or spin–orbit coupling", "program": "dft", "known_error": "In our tests on 54 crystals with direct gaps over 1.2 eV, it missed the refractive index measured below the gap by 3% on average, while Abbe numbers were about a quarter too high, and absorption near the edge was often only half the measured."}, "notes": ["If p, d or f levels of Tl and I form a band edge, spin–orbit coupling mixes them, which can brighten a weak or forbidden transition, though not one that parity forbids, and can shrink the spread between polarisations.", "The onsets share the error of HSE06's gap. In our tests on ten halides of Tl or Pb, HSE06 without spin–orbit coupling missed the measured gap by 0.3 eV on average, either way.", "In our tests on five halides of Tl or Pb, HSE06's gap with the coupling was 0.4 to 1.0 eV narrower than the measured one.", "Coordinates of k are in the reciprocal axes of the conventional cell.", "The remaining notes are on the crystal's structure and ground state.", "Without spin–orbit coupling, the gap in r²SCAN+rVV10 of a halide of Tl or Pb is typically about 10% too narrow.", "With spin–orbit coupling a gap in r²SCAN+rVV10 is usually too narrow, so it needn't be nearer the real one than the gap without."], "caution": "Some of these results are doubtful; see the notes after them.", "structure": {"cell": {"a": 8.163, "b": 4.718, "c": 8.474, "beta": 108.74}, "sites": [["Rb", "1a", 0, 0, 0], ["Na", "1f", 0, 0.5, 0.5], ["Na", "1g", 0.5, 0, 0.5], ["Tl", "1e", 0.5, 0.5, 0], ["I", "2m", 0.2454, 0, 0.7207], ["I", "2n", 0.266, 0.5, 0.2829]], "relaxed_in": "r²SCAN+rVV10", "starting_structure": "a calculated one from the Alexandria database"}, "values": {"refractive_index_at_long_wavelengths": 1.96, "electronic_permittivity": 3.82, "refractive_index_at_589_nm": 2.03, "refractive_index_at_589_nm_by_polarisation": {"at 3° from a": 2.01, "along b": 2.01, "nearly perpendicular to the ab plane": 2.07}, "birefringence_at_long_wavelengths": 0.048, "birefringence_at_589_nm": 0.059, "abbe_number": 17, "onset_of_direct_absorption_at_1_per_μm_eV": 4.09, "onset_above_band_gap_eV": 0.2, "onset_of_direct_absorption_at_10_per_μm_eV": 4.47, "direct_absorption_at_589_nm_per_μm": 0, "efficiency_of_an_ideal_solar_cell_0.5_μm_thick_by_direct_absorption_percent": 0.0}, "ground_state": {"method": "r²SCAN+rVV10", "program": "dft", "energy_above_hull_meV_per_atom": 19, "magnetic_order": "none"}, "notes_on_the_results": {"notes": ["Every transition is moved up by 0.35 eV, which makes the least direct gap 4.05 eV, as in HSE06. The band gap in HSE06 is 3.89 eV, and without phonons nothing is absorbed between the two.", "The transition across r²SCAN+rVV10's least direct gap, at the zone-boundary point k = (0.5, 0, 0), is weak: its Kane energy 2|p|²/m is 0.96 eV, as a mean over polarisations. The first transition at that point whose mean Kane energy is 1 eV or more lies 0.45 eV higher.", "Some polarisation reaches 1 per μm at 4.06 eV, and at 4.31 eV all of them do, a spread of 0.25 eV. The first polarisation lies at 47° from a and the last along b, 90° apart.", "Up to 11 eV, the mean ε₂, smoothed by 0.1 eV, has peaks of 6.3 at 5.2 eV, 4.9 at 7.1 eV and 4.7 at 9.0 eV.", "Spin–orbit coupling, which is left out, narrows the least direct gap by 0.39 eV, and may move the onsets by as much."]}, "run_times": {"this_property": ["HSE06 single point with band energies (8 atoms, 16 k-points, bands at 2 k-points): 10 s on 16 vCPUs (Intel Xeon).", "r²SCAN+rVV10 single point with independent-particle optics (8 atoms, 54 k-points, 107 bands, k·p interpolation between the k-points): 51 s on 4 vCPUs (Intel Xeon).", "r²SCAN+rVV10 single point with independent-particle optics (8 atoms, 54 k-points, 1 k-point for the optics, 25 empty bands): 27 s on 4 vCPUs (Intel Xeon).", "Together these used 7.9 vCPU-minutes."]}}